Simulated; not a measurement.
{"formula": "Y3Au2In", "space_group": "P4/mmm", "property": "surface energy and work function", "of": {"face": "(1 0 0)", "terminations": ["Au2In, with 3 Y at 1.80 Å beneath it as cut", "3 Y, with Au2In at 1.80 Å beneath it as cut"]}, "method": {"name": "r²SCAN on a slab", "program": "dft", "known_error": "In our r²SCAN tests, work functions were 0.2 eV too low on average and up to 0.7 (37 faces of 16 crystals), and five elements' mean surface energies within 21% of measurement; compounds' are untested."}, "notes": ["The surface stress is rough: in our test on one face of a metal, it went from 0.8 to 1.9 N/m with the mesh and the thickness.", "The slab's two sides differ, so its energy and stress are their means, and any pair of numbers is in the order of the terminations.", "The slab is bare and stoichiometric. A learned potential (PET-OMat) chose its cut and starting positions, from which r²SCAN relaxed it, with its middle held. A reconstruction may have been missed, and no other thickness was tried.", "The values leave out spin–orbit coupling."], "values": {"mean_surface_energy_J_per_m2": 1.34, "work_function_eV": [4.37, 3.28], "mean_tensile_surface_stress_averaged_over_directions_N_per_m": 0.7, "outer_atoms_move_out_from_slab_middle_A": [{"Au": -0.18, "In": -0.09}, {"Y": {"least": -0.24, "greatest": 0.0}}]}, "structure": {"cell": {"a": 3.608, "c": 11.165}, "sites": [["Y", "1a", 0, 0, 0], ["Y", "2g", 0, 0, 0.3176], ["Au", "2h", 0.5, 0.5, 0.1634], ["In", "1d", 0.5, 0.5, 0.5]], "relaxed_in": "r²SCAN", "starting_structure": "a calculated one from the Alexandria database", "slab": {"atoms": 24, "thickness_A": 14.4, "surface_cell": {"a": 3.61, "b": 11.17, "gamma": 90.0}}}, "ground_state": {"method": "r²SCAN", "program": "dft", "energy_above_hull_meV_per_atom": 33, "magnetic_order": "none"}, "notes_on_the_results": {"notes": ["The cut breaks 19.9 Y–Au (3.08 to 3.14 Å), 9.9 Y–In (3.26 Å), 7.4 Y–Y (3.61 Å), 5.0 Au–Au (3.61 Å) and 2.5 In–In (3.61 Å) bonds per nm², for the two new faces together.", "Another cut of this face gives 1.29 J/m²."]}, "run_times": {"this_property": ["The learned potential PET-OMat, first guess at the structure, which DFT may not use (6 atoms): 10 s on 4 vCPUs (AMD EPYC).", "The learned potential PET-OMat, screening and relaxations of candidate slabs, 3 runs (at most 112 atoms): from 18 s (1 face) to 3.6 min (14 faces) on 16 vCPUs, summing to 4.7 min.", "r²SCAN relaxation in a fixed cell, 3 runs (cell with vacuum): from 68 s (30 atoms, 30 k-points, 5 steps) to 88 s (48 atoms, 20 k-points, 5 steps) on 16 vCPUs (Intel Xeon), summing to 3.8 min.", "r²SCAN relaxation in a fixed cell (6 atoms, 100 k-points, cell with vacuum, 4 steps): 22 s on 4 vCPUs (Intel Xeon).", "r²SCAN single point, 4 runs: from 28 s (30 atoms, 60 k-points, cell with vacuum) to 65 s (24 atoms, 75 k-points, cell with vacuum) on 16 vCPUs, summing to 3.3 min.", "r²SCAN single point, 4 runs (6 atoms): from 38 s (1,350 k-points) to 96 s (1,560 k-points) on 4 vCPUs (Intel Xeon), summing to 3.9 min.", "Together these used 3.4 vCPU-hours.", "These runs were for 4 cuts of its faces together."]}}